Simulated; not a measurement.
{"formula": "Sc2Ni9Cu", "space_group": "P4/mmm", "property": "electric field gradients and quadrupole couplings", "method": {"name": "r²SCAN", "program": "our DFT code", "known_error": "In our tests on 74 crystals, none a known magnet or with a U, 83 quadrupole couplings lay typically 10% from the measured ones, but small ones can be far off, and in four salts with nearly degenerate d orbitals Fe's Mössbauer splittings were mostly 1.6 to 3 times too large."}, "notes": ["The gradients are for atoms at rest. Vzz is the tensor's principal value of largest size. A coupling is the size of eQVzz/h, for the isotope's tabulated quadrupole moment Q (Stone, IAEA, INDC(NDS)-0833, 2021). A site's number counts its element's sites in the structure's order.", "The gradient at Ni1, Ni2, Ni3 and Ni4 is less sure than the known error says. In our repeats of gradients over 0.3 × 10²¹ V/m² that passed our other checks, our DFT code's and VASP's sizes differed by over a quarter at 17 of 48 sites of Ni and 12 of 44 of Ir, against 4% of all others.", "The gradients are those of the magnetic state, whose order, uneven filling of the orbitals or slight distortion can give a site a gradient or an asymmetry that the structure's symmetry forbids. Where it makes a site's atoms differ, the largest is given. An NQR line leaves out the hyperfine field of that order, which would split it.", "The remaining notes are on the crystal's structure and ground state.", "r²SCAN can give a metal moments that are too large, or that the real one lacks, and can choose the wrong order."], "caution": "Some of these results are doubtful; see the notes after them.", "values": {"sites": {"Sc": {"Vzz_1e21_V_per_m2": -0.06, "asymmetry": 0.0, "isotope": "45Sc", "quadrupole_coupling_size_MHz": 0.317, "highest_NQR_line_MHz": 0.068}, "Ni1": {"Vzz_1e21_V_per_m2": 0.5, "asymmetry": 0.0, "isotope": "61Ni", "quadrupole_coupling_size_MHz": 1.96, "highest_NQR_line_MHz": 0.978}, "Ni2": {"Vzz_1e21_V_per_m2": 1.87, "asymmetry": 0.79, "isotope": "61Ni", "quadrupole_coupling_size_MHz": 7.32, "highest_NQR_line_MHz": 4.03}, "Ni3": {"Vzz_1e21_V_per_m2": -2.38, "asymmetry": 0.0, "isotope": "61Ni", "quadrupole_coupling_size_MHz": 9.33, "highest_NQR_line_MHz": 4.66}, "Ni4": {"Vzz_1e21_V_per_m2": 0.88, "asymmetry": 0.23, "isotope": "61Ni", "quadrupole_coupling_size_MHz": 3.45, "highest_NQR_line_MHz": 1.74}, "Cu": {"Vzz_1e21_V_per_m2": -0.23, "asymmetry": 0.0, "Vzz_axis": "along c", "isotope": "63Cu", "quadrupole_coupling_size_MHz": 1.22, "highest_NQR_line_MHz": 0.611}}}, "structure": {"cell": {"a": 3.632, "c": 10.775}, "sites": [["Sc", "2g", 0, 0, 0.3273], ["Ni", "1c", 0.5, 0.5, 0], ["Ni", "2e", 0, 0.5, 0.5], ["Ni", "2h", 0.5, 0.5, 0.3288], ["Ni", "4i", 0, 0.5, 0.1543], ["Cu", "1a", 0, 0, 0]], "relaxed_in": "r²SCAN", "starting_structure": "a calculated one from the Alexandria database"}, "ground_state": {"method": "r²SCAN", "program": "our DFT code", "energy_above_hull_meV_per_atom": 67, "magnetic_order": "ferromagnetic"}, "notes_on_the_results": {"notes": ["At Cu, a coarser mesh of k-points changes the gradient by 15%.", "By Löwdin's projections, Cu's d orbitals hold 9.75 electrons, and dxy + dx²−y² − (dxz + dyz)/2 − dz² is 0.00, with z along the axis of Vzz. These counts move charge from anions to cations, so they compare only between sites with like neighbours, and to about 0.03 electron. A positive imbalance makes Vzz more positive, but uneven p orbitals, which aren't counted, often outweigh it.", "At Sc, Ni1, Ni2, Ni3 and Ni4, a coarser mesh of k-points may change the gradient by up to a quarter, or by 0.04 × 10²¹ V/m² where it is small."]}, "run_times": {"this_property": ["Our DFT code, r²SCAN single point with electric field gradients, 2 runs (12 atoms, spin-polarised): 27 s (588 k-points) and 58 s (1,296 k-points) on 16 vCPUs (AMD EPYC).", "Our DFT code, r²SCAN single point (12 atoms, 588 k-points, spin-polarised): 50 s on 16 vCPUs (Intel Xeon).", "Together these used 36 vCPU-minutes."]}}